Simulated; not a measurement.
{"formula": "Ca2Ir2ZnGe3", "space_group": "Cm", "property": "Bader charges", "method": {"name": "r²SCAN, with Bader's analysis of the density", "program": "our DFT code", "known_error": "In our tests on over 100 crystals, our DFT code's and VASP's mean charges of an element differed by 0.01 e in the median, and by about 0.3 e at most, in perchlorates, where our DFT code's match a calculation with all the electrons."}, "notes": ["Sites are numbered by element in the order of the structure's list, and are given only where an element's atoms differ by 0.05 e or more.", "A Bader charge is not an oxidation state: in a salt it's usually smaller, and in an alloy it also counts how the atoms share the space.", "Our own script averages the atoms' charges, and gives any maximum of the density on a bond between two like atoms of a non-metal or metalloid to those atoms.", "Electrons between the atoms, as in an electride, count as an atom's unless the density has a maximum there.", "The values leave out spin–orbit coupling."], "structure": {"cell": {"a": 10.528, "b": 4.149, "c": 6.93, "beta": 90.76}, "sites": [["Ca", "2a", 0, 0, 0], ["Ca", "2a", 0.1368, 0, 0.5028], ["Ir", "2a", 0.2774, 0, 0.9947], ["Ir", "2a", 0.8582, 0, 0.5193], ["Zn", "2a", 0.417, 0, 0.3056], ["Ge", "2a", 0.4177, 0, 0.6953], ["Ge", "2a", 0.7152, 0, 0.8103], ["Ge", "2a", 0.7326, 0, 0.2075]], "relaxed_in": "r²SCAN", "starting_structure": "a calculated one from the Open Quantum Materials Database"}, "values": {"mean_charges_e": {"Ca": 1.4, "Ir": -1.36, "Zn": 0.11, "Ge": -0.06}, "charges_of_unlike_sites_e": {"Ir1": -1.33, "Ir2": -1.39, "Ge1": -0.01, "Ge2": 0.0, "Ge3": -0.17}, "mean_basin_volumes_Å3": {"Ca": 13.4, "Ir": 24.1, "Zn": 17.1, "Ge": 19.7}}, "ground_state": {"method": "r²SCAN", "program": "our DFT code", "energy_above_hull_meV_per_atom": 109, "magnetic_order": "none"}, "run_times": {"this_property": ["Our DFT code, r²SCAN single point with Bader charges (8 atoms, 576 k-points): 18 s on 16 vCPUs (AMD EPYC)."]}}